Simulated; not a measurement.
{"formula": "Pb3Zr2TiO9", "space_group": "Cm", "property": "infrared spectrum", "method": {"name": "r²SCAN, from the harmonic vibrations at Γ and the Born charges", "program": "dft", "known_error": "In our tests of r²SCAN on 200 measured infrared and Raman lines of 41 crystals, half of the frequencies were within 1.6% and nine in ten within 7%, soft ones worst, but no intensity was compared with a measurement."}, "notes": ["By symmetry, the optical modes are 25A′ + 17A″, seen in both Raman and infrared spectra.", "Only a few kinds of bond are examined in naming a mode's motion, so it may also stretch others.", "The lines are at their harmonic, transverse frequencies. Stability away from Γ wasn't calculated. Intensities are areas, averaged over directions and for a mole of the formula as it's written. A relative one has the largest as 100. Brackets give the direction of the field that is absorbed. Only the main shares of the kinetic energy are given.", "r²SCAN can greatly overstate the polar distortion of a salt of Pb or Bi, and the frequencies and the static permittivity may then be well off.", "The values leave out spin–orbit coupling.", "The remaining notes are on the crystal's structure and ground state.", "In a wide-gap oxide of Ti, V, Nb, Ta, Mo or W, the gap in r²SCAN is typically 0 to 15% below the measured edge of absorption, by our tests.", "With spin–orbit coupling a gap in r²SCAN is usually too narrow, so it needn't be nearer the real one than the gap without."], "caution": "Some of these results are doubtful; see the notes after them.", "values": {"infrared_active_lines": 42, "strongest_line_cm-1": 510, "its_intensity_km_per_mol": 2768, "total_intensity_km_per_mol": 21572, "highest_polar_longitudinal_frequency_cm-1": 735, "lines": [{"frequency_cm-1": 31, "symmetry": "A″ (∥ b)", "relative_intensity": 0, "raman_active": true, "kinetic_energy": "Pb 90%"}, {"frequency_cm-1": 40, "symmetry": "A″ (∥ b)", "relative_intensity": 0, "raman_active": true, "kinetic_energy": "Pb 94%"}, {"frequency_cm-1": 63, "symmetry": "A′ (⊥ b)", "relative_intensity": 0, "raman_active": true, "kinetic_energy": "Pb 82%"}, {"frequency_cm-1": 66, "symmetry": "A′ (⊥ b)", "relative_intensity": 0, "raman_active": true, "kinetic_energy": "Pb 89%"}, {"frequency_cm-1": 76, "symmetry": "A′ (⊥ b)", "relative_intensity": 44, "raman_active": true, "kinetic_energy": "O 42%, Pb 39%, Zr 15%"}, {"frequency_cm-1": 83, "symmetry": "A″ (∥ b)", "relative_intensity": 48, "raman_active": true, "kinetic_energy": "O 44%, Pb 35%, Zr 17%"}, {"frequency_cm-1": 84, "symmetry": "A′ (⊥ b)", "relative_intensity": 0, "raman_active": true, "kinetic_energy": "Pb 88%"}, {"frequency_cm-1": 92, "symmetry": "A′ (⊥ b)", "relative_intensity": 2, "raman_active": true, "kinetic_energy": "Pb 84%"}, {"frequency_cm-1": 117, "symmetry": "A″ (∥ b)", "relative_intensity": 0, "raman_active": true, "kinetic_energy": "Zr 59%, O 32%"}, {"frequency_cm-1": 123, "symmetry": "A″ (∥ b)", "relative_intensity": 5, "raman_active": true, "kinetic_energy": "O 60%, Ti 19%, Zr 18%"}, {"frequency_cm-1": 127, "symmetry": "A′ (⊥ b)", "relative_intensity": 0, "raman_active": true, "kinetic_energy": "Zr 55%, O 23%, Pb 21%"}, {"frequency_cm-1": 137, "symmetry": "A′ (⊥ b)", "relative_intensity": 2, "raman_active": true, "kinetic_energy": "Zr 46%, Pb 30%, O 19%"}, {"frequency_cm-1": 156, "symmetry": "A′ (⊥ b)", "relative_intensity": 10, "raman_active": true, "kinetic_energy": "O 36%, Ti 32%, Pb 23%"}, {"frequency_cm-1": 178, "symmetry": "A″ (∥ b)", "relative_intensity": 0, "raman_active": true, "kinetic_energy": "O 95%"}, {"frequency_cm-1": 188, "symmetry": "A″ (∥ b)", "relative_intensity": 15, "raman_active": true, "kinetic_energy": "O 72%, Zr 22%"}, {"frequency_cm-1": 205, "symmetry": "A′ (⊥ b)", "relative_intensity": 18, "raman_active": true, "kinetic_energy": "Zr 65%, O 29%"}, {"frequency_cm-1": 213, "symmetry": "A′ (⊥ b)", "relative_intensity": 87, "raman_active": true, "kinetic_energy": "Zr 50%, O 43%"}, {"frequency_cm-1": 222, "symmetry": "A″ (∥ b)", "relative_intensity": 27, "raman_active": true, "kinetic_energy": "O 71%, Zr 27%"}, {"frequency_cm-1": 235, "symmetry": "A″ (∥ b)", "relative_intensity": 0, "raman_active": true, "kinetic_energy": "O 99%"}, {"frequency_cm-1": 237, "symmetry": "A″ (∥ b)", "relative_intensity": 28, "raman_active": true, "kinetic_energy": "O 84%"}, {"frequency_cm-1": 238, "symmetry": "A′ (⊥ b)", "relative_intensity": 22, "raman_active": true, "kinetic_energy": "O 53%, Ti 26%, Zr 17%"}, {"frequency_cm-1": 246, "symmetry": "A′ (⊥ b)", "relative_intensity": 5, "raman_active": true, "kinetic_energy": "O 73%, Zr 26%"}, {"frequency_cm-1": 267, "symmetry": "A′ (⊥ b)", "relative_intensity": 75, "raman_active": true, "kinetic_energy": "O 71%, Ti 18%"}, {"frequency_cm-1": 270, "symmetry": "A″ (∥ b)", "relative_intensity": 17, "raman_active": true, "kinetic_energy": "O 91%"}, {"frequency_cm-1": 275, "symmetry": "A″ (∥ b)", "relative_intensity": 0, "raman_active": true, "kinetic_energy": "O 97%"}, {"frequency_cm-1": 295, "symmetry": "A′ (⊥ b)", "relative_intensity": 11, "raman_active": true, "kinetic_energy": "O 98%"}, {"frequency_cm-1": 314, "symmetry": "A′ (⊥ b)", "relative_intensity": 0, "raman_active": true, "kinetic_energy": "O 91%"}, {"frequency_cm-1": 316, "symmetry": "A″ (∥ b)", "relative_intensity": 7, "raman_active": true, "kinetic_energy": "O 97%"}, {"frequency_cm-1": 317, "symmetry": "A″ (∥ b)", "relative_intensity": 27, "raman_active": true, "kinetic_energy": "O 55%, Ti 44%"}, {"frequency_cm-1": 325, "symmetry": "A′ (⊥ b)", "relative_intensity": 2, "raman_active": true, "kinetic_energy": "O 99%"}, {"frequency_cm-1": 344, "symmetry": "A′ (⊥ b)", "relative_intensity": 50, "raman_active": true, "kinetic_energy": "O 62%, Ti 37%"}, {"frequency_cm-1": 419, "symmetry": "A′ (⊥ b)", "relative_intensity": 0, "raman_active": true, "kinetic_energy": "O 77%, Zr 21%"}, {"frequency_cm-1": 459, "symmetry": "A′ (⊥ b)", "relative_intensity": 2, "raman_active": true, "kinetic_energy": "O 72%, Ti 23%"}, {"frequency_cm-1": 494, "symmetry": "A″ (∥ b)", "relative_intensity": 11, "raman_active": true, "kinetic_energy": "O 89%", "motion": "stretches Ti–O"}, {"frequency_cm-1": 502, "symmetry": "A″ (∥ b)", "relative_intensity": 6, "raman_active": true, "kinetic_energy": "O 95%"}, {"frequency_cm-1": 510, "symmetry": "A″ (∥ b)", "relative_intensity": 100, "raman_active": true, "kinetic_energy": "O 95%"}, {"frequency_cm-1": 516, "symmetry": "A′ (⊥ b)", "relative_intensity": 93, "raman_active": true, "kinetic_energy": "O 92%"}, {"frequency_cm-1": 551, "symmetry": "A′ (⊥ b)", "relative_intensity": 2, "raman_active": true, "kinetic_energy": "O 96%"}, {"frequency_cm-1": 562, "symmetry": "A′ (⊥ b)", "relative_intensity": 37, "raman_active": true, "kinetic_energy": "O 95%"}, {"frequency_cm-1": 598, "symmetry": "A′ (⊥ b)", "relative_intensity": 24, "raman_active": true, "kinetic_energy": "O 90%", "motion": "stretches Ti–O"}, {"frequency_cm-1": 703, "symmetry": "A′ (⊥ b)", "relative_intensity": 0, "raman_active": true, "kinetic_energy": "O 95%"}, {"frequency_cm-1": 727, "symmetry": "A′ (⊥ b)", "relative_intensity": 2, "raman_active": true, "kinetic_energy": "O 91%", "motion": "stretches Ti–O"}]}, "structure": {"cell": {"a": 5.96, "b": 5.84, "c": 12.179, "beta": 90.65}, "sites": [["Pb", "2a", 0, 0, 0], ["Pb", "2a", 0.0036, 0, 0.3425], ["Pb", "2a", 0.0024, 0, 0.6864], ["Zr", "2a", 0.4472, 0, 0.1843], ["Zr", "2a", 0.4486, 0, 0.5276], ["Ti", "2a", 0.4715, 0, 0.8564], ["O", "2a", 0.3997, 0, 0.0159], ["O", "2a", 0.403, 0, 0.7053], ["O", "2a", 0.4046, 0, 0.3602], ["O", "4b", 0.1586, 0.2517, 0.8633], ["O", "4b", 0.1656, 0.2363, 0.1965], ["O", "4b", 0.1679, 0.2369, 0.5393]], "relaxed_in": "r²SCAN", "starting_structure": "a calculated one from the Materials Project"}, "ground_state": {"method": "r²SCAN", "program": "dft", "energy_above_hull_meV_per_atom": 32, "magnetic_order": "none"}, "notes_on_the_results": {"notes": ["The second strongest line, at 516 cm⁻¹, is 93% as strong as the strongest, so a small error could make them change places.", "The Born charges, as means over directions and each element's atoms, are 3.42 for Pb, 5.85 for Zr, 5.18 for Ti and −3.02 for O. A line's dipole needn't follow from the mean Born charges, since their principal values run from 4.07 to 6.01 for Ti and from −4.73 to −1.85 for O."]}, "run_times": {"this_property": ["r²SCAN DFPT Γ-point phonons, permittivity and Born charges with their ground state (15 atoms, 50 k-points, further k-points of its own for the field's response): 44 s on 16 vCPUs (AMD EPYC).", "r²SCAN DFPT Γ-point phonons with their ground state (15 atoms, 192 k-points): 1.7 min on 16 vCPUs (AMD EPYC).", "Together these used 39 vCPU-minutes."]}}